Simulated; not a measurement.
{"formula": "Hf3Ga3Al", "space_group": "Cmcm", "property": "orbital make-up of the electronic states", "method": {"name": "r²SCAN, with Löwdin's projections of the states", "program": "our DFT code", "known_error": "In our tests on 61 crystals, our DFT code and VASP agreed within 0.05 eV on a centre and 1 point on a share nine times in ten, but another choice of orbitals often changes a share by 10 to 60% of itself, and typically moves a centre by 0.1 eV, or by 0.3 for an early metal's d and 0.7 for a metal's p."}, "notes": ["Our DFT code projects the states on free atoms' orbitals, made orthogonal by Löwdin's method, and our own script averages over energy, so counts and shares are approximate.", "A shell's centre is the mean energy of the middle 80% of its filled states, over all its element's atoms, and its marks are the means around their 10% and 90% points. Its count includes its share of the bonds, so a formally empty shell has one too.", "Energies are from the Fermi level, and states are counted down to −17 eV. A shell may have gaps between its marks, so its centre is a mean and needn't be a level. Weight in a distant band can pull a mark far out, and the centre too.", "Densities of states are of both spins, and are converged to about 5%, except beside narrow peaks and in dips. Those at the Fermi level are averaged over about 0.1 eV, so beside a steep edge they take in its tail.", "The rest of the states lies in shells that aren't named, such as most elements' outer s, or in no orbital, as between the atoms. Most metals' empty p shells aren't projected on, so their neighbours' counts and shares take in part of that weight.", "These states are calculated without spin–orbit coupling, which would split Hf 5d."], "structure": {"cell": {"a": 3.889, "b": 9.935, "c": 13}, "sites": [["Hf", "4c", 0, 0.0152, 0.25], ["Hf", "8f", 0, 0.299, 0.1001], ["Ga", "4c", 0, 0.7447, 0.25], ["Ga", "8f", 0, 0.4101, 0.6038], ["Al", "4a", 0, 0, 0]], "relaxed_in": "r²SCAN", "starting_structure": "a calculated one from the Alexandria database"}, "values": {"filled_shells": {"Hf 5d": {"electrons_per_atom": 3.0, "centre_eV": -1.85, "lower_mark_eV": -6.0, "upper_mark_eV": -0.3}, "Ga 4s": {"electrons_per_atom": 1.0, "centre_eV": -7.11, "lower_mark_eV": -9.7, "upper_mark_eV": -2.9}, "Ga 4p": {"electrons_per_atom": 2.4, "centre_eV": -3.03, "lower_mark_eV": -7.3, "upper_mark_eV": -0.9}, "Al 3p": {"electrons_per_atom": 2.2, "centre_eV": -3.68, "lower_mark_eV": -8.5, "upper_mark_eV": -1.1}}, "states_at_the_fermi_level_per_eV_per_atom": 0.45, "mean_states_per_eV_per_atom_in_ranges_from_the_fermi_level": {"−1.5 to 0 eV": 0.7, "−0.3 to 0 eV": 0.52, "0 to 0.3 eV": 0.42, "0 to 1.5 eV": 0.32}, "shares_at_the_fermi_level_percent": {"Hf 5d": 76, "Ga 4p": 16, "Al 3p": 4, "Ga 4s": 1, "the rest": 5}, "states_at_the_fermi_level_per_eV_per_atom_of_its_element": {"Hf 5d": 0.79, "Ga 4s": 0.009, "Ga 4p": 0.16, "Al 3p": 0.11}}, "ground_state": {"method": "r²SCAN", "program": "our DFT code", "energy_above_hull_meV_per_atom": 22, "magnetic_order": "none"}, "notes_on_the_results": {"notes": ["Within 1.5 eV of the Fermi level the density of states, per eV and atom and averaged over about 0.1 eV, is highest (0.97) at −1.10 eV. It stays above half of that from −2.18 to −0.12 eV, which reaches beyond those 1.5 eV. Within 1.5 eV of the Fermi level it is lowest (0.18) at +0.95 eV."]}, "run_times": {"this_property": ["Our DFT code, r²SCAN single point with density of states (14 atoms, 300 k-points, 1,620-point k-mesh for the density of states): 1.7 min on 16 vCPUs (Intel Xeon)."]}}